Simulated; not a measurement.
{"material": "Rh₂Si on c-BN(110)", "family": "contacts to nitride semiconductors", "design": {"semiconductor": "c-BN", "face": "(110)", "contact": "Rh2Si"}, "name": "Rh₂Si on c-BN(110)", "semiconductor": "c-BN", "semiconductor_face": "(110)", "contact": "Rh2Si", "contact_structure": "Co₂Si type", "contact_space_group": "Pnma", "spin": "none, so any magnetic order is left out", "terminating_element": null, "segregated_element": null, "method": "Periodic cells of alternating semiconductor and contact, each with two interfaces and its own orientation of the contact, which takes the strain. The learned potential PET-MAD chose each cell's endings and arrangement. Our DFT code then relaxed all but the semiconductor's middle in r²SCAN (PAW, 480 eV). A barrier joins r²SCAN's Fermi level to the bulk's HSE06 band edges through the electrostatic potential in that middle, with spin–orbit coupling in the valence edge. It and the interface energy are means of the cell's two interfaces. The interface energy is against the bulk semiconductor and the strained contact, whose strain energy is the learned potential's, at the chemical potentials given, which are in the middle of any range that is left free, and against the pure element for any added atoms. That with no reservoir has each cell at the potentials that favour it least, of those that the two crystals allow. A relaxation has settled once its forces are under 0.12 eV/Å and the next step promises under 0.03 eV, or once they are under 0.35 eV/Å and two steps have gained under 0.03 eV.", "check_against_measurements": {"summary": "This method failed its comparison with measurements on such contacts. Against published electron barriers of 13 contacts on GaN and AlN, it was 1.16 eV off (root mean square), though studies of n-type and p-type layers differ by more than that among themselves. Within one study, the difference between two contacts was 1.00 eV off, which is worse than the 0.42 eV of predicting none. AlGaN₂, BN, most compounds and interface energies are unchecked. That comparison came before the search was made to favour stoichiometric faces, and a rerun of most of its cases was still worse than predicting none. The calculated gaps of GaN and AlN are 3.15 and 5.61 eV, against a measured 3.43 (Liu et al., MRS Proceedings) and 6.02 (Physical Review B 82, 075208, 2010). So these values are this method's, and aren't known to be a real contact's.", "properties": {}}, "notes": ["with one cell, the barrier is that of the arrangement found, and another search could give a different one", "every interface is clean and at 0 K; the search lets the outer 3 to 4 Å of each crystal mix, which for a reactive metal can take up most or all of the contact, as that may be only 11 Å thick", "the search is short and can miss the lowest arrangement, and the barriers have no image lowering or band bending", "the k-mesh is shifted to leave out the zone's centre, so states at a band's very edge aren't sampled; a negative barrier means that the Fermi level lies in the band, and its size is rough", "VASP supplied the band edges' small steps from the k-mesh to the true extrema, and the spin–orbit shift", "in choosing the cells, any more or less N than a stoichiometric face has was priced at whichever end of the semiconductor's range of chemical potentials favours it least"], "electron_barrier_eV": 2.98, "hole_barrier_eV": 2.81, "hse06_band_gap_eV": 5.78, "interface_energy_J_per_m2": 3.8, "interface_energy_with_no_reservoir_J_per_m2": 4.45, "values_are": "means over the cells", "cells_without_a_result": 0, "barrier_standard_error_eV": 0.27, "barrier_standard_error_is": "from the 0.27 eV by which such a contact's cells usually scatter", "chemical_potentials_against_the_elements_eV": {"B": -1.32, "N": -1.32, "Rh": -0.56, "Si": -1.12}, "cells": [{"contact_face": "(100)", "contact_strains_percent": [-1.9, -2.3], "area_angstrom2": 55.4, "formula": "B96N96Rh32Si20", "electron_barrier_eV": 2.98, "hole_barrier_eV": 2.81, "interface_energy_J_per_m2": 3.8, "k_mesh": [4, 4, 1], "largest_force_eV_per_angstrom": 0.237, "relaxation_settled": true, "thickest_mixed_layer_angstrom": 0.0, "contact_atoms": 52, "contact_atoms_over_3.6_angstrom_from_the_semiconductors": 34, "structure_from_the_learned_potential": {"lattice_angstrom": [[0.0, 7.227, 0.0], [-7.665, 0.0, 0.0], [-0.658, 1.812, 33.718]], "species": ["Si", "Si", "Si", "Si", "Rh", "Rh", "Rh", "Rh", "Rh", "Rh", "Rh", "Rh", "Si", "Si", "Si", "Si", "B", "N", "N", "B", "N", "N", "N", "B", "N", "B", "B", "B", "N", "N", "B", "N", "N", "B", "B", "B", "N", "B", "N", "B", "N", "N", "N", "N", "B", "N", "B", "B", "B", "N", "B", "B", "B", "B", "B", "N", "B", "B", "N", "B", "N", "N", "N", "N", "B", "B", "B", "B", "B", "B", "N", "N", "N", "N", "N", "N", "N", "N", "N", "N", "N", "N", "B", "B", "B", "B", "B", "B", "N", "N", "N", "N", "N", "N", "B", "B", "B", "B", "B", "B", "N", "N", "N", "N", "N", "N", "B", "B", "B", "B", "B", "B", "N", "N", "N", "N", "N", "N", "B", "B", "B", "B", "B", "B", "N", "N", "N", "N", "N", "N", "B", "B", "B", "B", "B", "B", "N", "N", "N", "N", "N", "N", "B", "B", "B", "B", "B", "B", "N", "N", "N", "N", "B", "N", "B", "B", "B", "B", "B", "N", "B", "N", "N", "B", "N", "B", "N", "N", "B", "B", "N", "B", "B", "B", "N", "N", "B", "B", "N", "B", "N", "B", "N", "N", "B", "B", "N", "B", "N", "B", "N", "B", "N", "B", "N", "N", "B", "B", "B", "N", "B", "N", "N", "N", "B", "N", "N", "B", "Si", "Si", "Si", "Si", "Rh", "Rh", "Rh", "Rh", "Rh", "Rh", "Rh", "Rh", "Si", "Si", "Si", "Si", "Rh", "Rh", "Rh", "Rh", "Rh", "Rh", "Rh", "Rh", "Si", "Si", "Si", "Si", "Rh", "Rh", "Rh", "Rh", "Rh", "Rh", "Rh", "Rh"], "cartesian_positions_angstrom": [[-6.377, 1.618, -14.05], [-0.564, 5.224, -13.961], [-4.53, 5.246, -13.966], [-2.549, 1.594, -13.968], [-2.543, 6.42, -13.514], [-6.389, 6.699, -13.245], [-6.381, 3.713, -12.779], [-2.54, 3.724, -12.605], [-4.046, 1.194, -12.088], [-1.05, 1.192, -12.092], [-0.541, 5.598, -11.533], [-4.551, 5.604, -11.541], [-6.38, 0.963, -11.468], [-0.468, 3.298, -11.276], [-4.625, 3.305, -11.274], [-2.547, 6.838, -11.193], [-6.385, 1.835, -9.592], [-0.026, 2.704, -9.557], [-5.079, 2.701, -9.555], [-1.307, 1.884, -9.51], [-7.638, 6.24, -9.508], [-2.548, 2.666, -9.509], [-5.115, 6.248, -9.506], [-3.791, 1.887, -9.501], [-2.549, 6.282, -9.468], [-1.244, 5.479, -9.448], [-3.849, 5.481, -9.456], [-6.375, 5.547, -9.353], [-1.272, 0.873, -8.337], [-3.827, 0.877, -8.327], [0.012, 0.021, -8.326], [-6.382, 0.902, -8.322], [-6.384, 4.468, -8.316], [-5.107, 0.022, -8.314], [-0.008, 3.598, -8.298], [-5.088, 3.6, -8.293], [-3.817, 4.484, -8.308], [-2.55, 3.584, -8.305], [-1.28, 4.474, -8.302], [-2.55, 0.002, -8.268], [-5.106, 6.322, -7.025], [0.006, 2.704, -7.025], [-7.659, 6.328, -7.032], [-5.099, 2.698, -7.023], [-1.265, 1.801, -7.015], [-2.55, 6.321, -7.01], [-6.378, 1.803, -7.016], [-3.825, 5.412, -7.008], [-3.821, 1.806, -7.004], [-2.541, 2.698, -7.013], [-1.272, 5.41, -7.007], [-6.382, 5.417, -6.996], [-5.109, -0.002, -5.736], [-2.546, -0.002, -5.734], [0.008, -0.002, -5.74], [-1.268, 0.9, -5.751], [0.005, 3.603, -5.738], [-5.104, 3.606, -5.741], [-3.83, 0.895, -5.746], [-2.548, 3.609, -5.742], [-6.386, 4.511, -5.743], [-6.385, 0.901, -5.748], [-3.827, 4.513, -5.748], [-1.271, 4.51, -5.747], [-3.835, 1.806, -4.463], [-6.384, 1.808, -4.467], [-1.27, 1.804, -4.463], [-1.27, 5.418, -4.466], [-3.833, 5.419, -4.467], [-6.387, 5.421, -4.462], [-5.112, 6.322, -4.464], [-7.662, 6.326, -4.469], [-7.662, 2.708, -4.465], [-5.11, 2.71, -4.466], [-2.553, 6.32, -4.466], [-2.552, 2.706, -4.475], [-1.278, 4.517, -3.194], [-1.278, 0.903, -3.194], [-6.387, 4.517, -3.194], [-6.387, 0.903, -3.194], [-3.832, 4.517, -3.194], [-3.832, 0.903, -3.194], [0.0, 0.0, -3.194], [0.0, 3.613, -3.194], [-5.11, 0.0, -3.194], [-5.11, 3.613, -3.194], [-2.555, 0.0, -3.194], [-2.555, 3.613, -3.194], [0.0, 6.323, -1.916], [0.0, 2.71, -1.916], [-5.11, 6.323, -1.916], [-5.11, 2.71, -1.916], [-2.555, 6.323, -1.916], [-2.555, 2.71, -1.916], [-6.387, 1.807, -1.916], [-6.387, 5.42, -1.916], [-3.832, 1.807, -1.916], [-3.832, 5.42, -1.916], [-1.278, 1.807, -1.916], [-1.278, 5.42, -1.916], [-6.387, 0.903, -0.639], [-6.387, 4.517, -0.639], [-3.832, 0.903, -0.639], [-3.832, 4.517, -0.639], [-1.278, 0.903, -0.639], [-1.278, 4.517, -0.639], [-5.11, 3.613, -0.639], [-5.11, 7.227, -0.639], [-2.555, 3.613, -0.639], [-2.555, 7.227, -0.639], [0.0, 3.613, -0.639], [0.0, 7.227, -0.639], [-5.11, 2.71, 0.639], [-5.11, 6.323, 0.639], [-2.555, 2.71, 0.639], [-2.555, 6.323, 0.639], [-7.665, 2.71, 0.639], [-7.665, 6.323, 0.639], [-3.832, 5.42, 0.639], [-3.832, 1.807, 0.639], [-1.278, 5.42, 0.639], [-1.278, 1.807, 0.639], [-6.387, 5.42, 0.639], [-6.387, 1.807, 0.639], [-3.832, 4.517, 1.916], [-3.832, 0.903, 1.916], [-1.278, 4.517, 1.916], [-1.278, 0.903, 1.916], [-6.387, 4.517, 1.916], [-6.387, 0.903, 1.916], [-2.555, 0.0, 1.916], [-2.555, 3.613, 1.916], [0.0, 0.0, 1.916], [0.0, 3.613, 1.916], [-5.11, 0.0, 1.916], [-5.11, 3.613, 1.916], [-2.555, 6.323, 3.194], [-2.555, 2.71, 3.194], [0.0, 6.323, 3.194], [0.0, 2.71, 3.194], [-5.11, 6.323, 3.194], [-5.11, 2.71, 3.194], [-1.278, 1.807, 3.194], [-1.278, 5.42, 3.194], [-6.387, 1.807, 3.194], [-6.387, 5.42, 3.194], [-3.832, 1.807, 3.194], [-3.832, 5.42, 3.194], [-1.279, 0.902, 4.467], [-3.831, 0.902, 4.468], [-3.834, 4.513, 4.472], [-1.279, 4.51, 4.464], [-0.002, -0.005, 4.463], [-6.394, 0.904, 4.471], [-2.554, -0.004, 4.463], [-5.115, 3.617, 4.466], [-5.111, -0.0, 4.469], [-7.663, 3.613, 4.464], [-2.556, 3.612, 4.46], [-6.393, 4.517, 4.467], [-1.278, 1.802, 5.737], [-0.006, 2.713, 5.745], [-5.114, 6.322, 5.751], [-1.28, 5.419, 5.732], [-2.557, 2.709, 5.741], [-3.833, 1.803, 5.738], [-7.664, 6.32, 5.749], [-5.116, 2.705, 5.746], [-3.836, 5.425, 5.74], [-6.398, 1.803, 5.745], [-2.559, 6.321, 5.746], [-6.387, 5.423, 5.736], [-0.004, 3.61, 7.005], [-5.116, 3.615, 6.995], [-1.278, 0.893, 7.008], [-1.281, 4.514, 7.009], [-2.558, 3.61, 7.002], [-7.668, -0.005, 7.01], [-3.841, 4.517, 7.025], [-2.556, -0.001, 7.005], [-6.391, 4.517, 7.02], [-5.12, -0.003, 7.02], [-6.4, 0.896, 7.024], [-3.836, 0.897, 7.024], [-1.275, 5.426, 8.273], [-6.405, 1.795, 8.298], [-0.013, 2.682, 8.304], [-3.824, 1.794, 8.299], [-5.112, 2.67, 8.316], [-1.279, 1.779, 8.3], [-2.551, 2.676, 8.3], [-3.841, 5.445, 8.322], [-5.115, 6.33, 8.329], [-6.386, 5.449, 8.308], [-2.559, 6.301, 8.325], [-7.661, 6.301, 8.327], [-5.11, 3.754, 9.349], [-7.644, 3.675, 9.454], [-2.582, 3.68, 9.45], [-1.277, 4.47, 9.469], [-0.036, 0.079, 9.504], [-1.28, 0.863, 9.505], [-3.848, 4.441, 9.51], [-6.378, 4.442, 9.494], [-2.522, 0.08, 9.499], [-3.803, 0.896, 9.554], [-6.42, 0.904, 9.562], [-5.112, 0.036, 9.6], [-1.28, 5.035, 11.187], [-3.352, 1.498, 11.27], [-6.864, 1.498, 11.28], [-5.11, 6.402, 11.473], [-6.942, 3.795, 11.538], [-3.279, 3.798, 11.538], [-2.772, 6.618, 12.089], [-7.454, 6.621, 12.084], [-1.287, 1.927, 12.616], [-5.105, 1.904, 12.776], [-5.107, 4.899, 13.238], [-1.282, 4.62, 13.51], [-1.28, 7.018, 13.97], [-3.263, 3.422, 13.958], [-6.962, 3.44, 13.962], [-5.114, 7.039, 14.054], [-7.054, 1.11, 14.536], [-3.172, 1.104, 14.56], [-6.978, 5.573, 15.228], [-3.238, 5.55, 15.256], [-1.289, 2.888, 15.647], [-5.12, 3.031, 15.485], [-1.263, 0.086, 16.29], [-5.124, 0.191, 16.342], [-1.314, 5.028, 16.777], [-5.095, 5.106, 16.829], [-7.053, 1.493, 16.888], [-3.168, 1.417, 16.945], [-7.024, 3.805, 17.379], [-3.223, 3.704, 17.43], [-7.032, 6.637, 18.224], [-3.197, 6.498, 18.069], [-1.244, 1.935, 18.455], [-5.171, 1.961, 18.488], [-1.312, 4.716, 19.164], [-5.095, 4.727, 19.183]]}, "structure_relaxed_in_r2scan": {"lattice_angstrom": [[0.0, 7.227, 0.0], [-7.665, 0.0, 0.0], [-0.666, 1.809, 33.87]], "species": ["Si", "Si", "Si", "Si", "Rh", "Rh", "Rh", "Rh", "Rh", "Rh", "Rh", "Rh", "Si", "Si", "Si", "Si", "B", "N", "N", "B", "N", "N", "N", "B", "N", "B", "B", "B", "N", "N", "B", "N", "N", "B", "B", "B", "N", "B", "N", "B", "N", "N", "N", "N", "B", "N", "B", "B", "B", "N", "B", "B", "B", "B", "B", "N", "B", "B", "N", "B", "N", "N", "N", "N", "B", "B", "B", "B", "B", "B", "N", "N", "N", "N", "N", "N", "N", "N", "N", "N", "N", "N", "B", "B", "B", "B", "B", "B", "N", "N", "N", "N", "N", "N", "B", "B", "B", "B", "B", "B", "N", "N", "N", "N", "N", "N", "B", "B", "B", "B", "B", "B", "N", "N", "N", "N", "N", "N", "B", "B", "B", "B", "B", "B", "N", "N", "N", "N", "N", "N", "B", "B", "B", "B", "B", "B", "N", "N", "N", "N", "N", "N", "B", "B", "B", "B", "B", "B", "N", "N", "N", "N", "B", "N", "B", "B", "B", "B", "B", "N", "B", "N", "N", "B", "N", "B", "N", "N", "B", "B", "N", "B", "B", "B", "N", "N", "B", "B", "N", "B", "N", "B", "N", "N", "B", "B", "N", "B", "N", "B", "N", "B", "N", "B", "N", "N", "B", "B", "B", "N", "B", "N", "N", "N", "B", "N", "N", "B", "Si", "Si", "Si", "Si", "Rh", "Rh", "Rh", "Rh", "Rh", "Rh", "Rh", "Rh", "Si", "Si", "Si", "Si", "Rh", "Rh", "Rh", "Rh", "Rh", "Rh", "Rh", "Rh", "Si", "Si", "Si", "Si", "Rh", "Rh", "Rh", "Rh", "Rh", "Rh", "Rh", "Rh"], "cartesian_positions_angstrom": [[-6.362, 1.602, -14.144], [-0.551, 5.18, -13.973], [-4.542, 5.199, -13.971], [-2.55, 1.541, -14.092], [-2.542, 6.387, -13.481], [-6.385, 6.696, -13.326], [-6.376, 3.639, -12.813], [-2.552, 3.673, -12.674], [-4.103, 1.203, -12.233], [-1.051, 1.212, -12.172], [-0.543, 5.625, -11.577], [-4.571, 5.617, -11.573], [-6.411, 0.912, -11.498], [-0.474, 3.324, -11.305], [-4.611, 3.314, -11.303], [-2.566, 6.886, -11.204], [-6.39, 1.827, -9.622], [-0.034, 2.706, -9.577], [-5.079, 2.702, -9.578], [-1.321, 1.898, -9.493], [-7.651, 6.265, -9.508], [-2.563, 2.667, -9.515], [-5.13, 6.262, -9.504], [-3.798, 1.911, -9.452], [-2.558, 6.32, -9.479], [-1.253, 5.503, -9.482], [-3.861, 5.5, -9.477], [-6.392, 5.558, -9.366], [-1.275, 0.892, -8.329], [-3.84, 0.892, -8.322], [0.006, 0.028, -8.333], [-6.391, 0.923, -8.324], [-6.391, 4.48, -8.323], [-5.123, 0.029, -8.334], [-0.016, 3.614, -8.32], [-5.104, 3.615, -8.316], [-3.83, 4.494, -8.313], [-2.555, 3.604, -8.32], [-1.286, 4.5, -8.317], [-2.556, 0.016, -8.275], [-5.113, 6.331, -7.022], [-0.0, 2.711, -7.03], [-7.665, 6.33, -7.018], [-5.109, 2.711, -7.026], [-1.277, 1.815, -7.022], [-2.555, 6.326, -7.007], [-6.388, 1.81, -7.034], [-3.836, 5.423, -7.023], [-3.836, 1.811, -7.012], [-2.559, 2.705, -7.007], [-1.276, 5.422, -7.022], [-6.388, 5.433, -7.011], [-5.117, 0.004, -5.749], [-2.556, -0.0, -5.739], [0.003, 0.003, -5.745], [-1.276, 0.902, -5.753], [0.001, 3.613, -5.752], [-5.113, 3.613, -5.748], [-3.837, 0.902, -5.746], [-2.552, 3.612, -5.746], [-6.388, 4.52, -5.753], [-6.39, 0.91, -5.748], [-3.834, 4.516, -5.75], [-1.274, 4.52, -5.746], [-3.832, 1.808, -4.468], [-6.39, 1.81, -4.47], [-1.276, 1.804, -4.471], [-1.273, 5.423, -4.467], [-3.839, 5.42, -4.47], [-6.386, 5.419, -4.468], [-5.114, 6.328, -4.471], [-7.659, 6.324, -4.469], [-7.668, 2.712, -4.472], [-5.11, 2.71, -4.47], [-2.557, 6.32, -4.466], [-2.553, 2.71, -4.467], [-1.278, 4.517, -3.194], [-1.278, 0.903, -3.194], [-6.387, 4.517, -3.194], [-6.387, 0.903, -3.194], [-3.832, 4.517, -3.194], [-3.832, 0.903, -3.194], [0.0, 0.0, -3.194], [0.0, 3.613, -3.194], [-5.11, 0.0, -3.194], [-5.11, 3.613, -3.194], [-2.555, 0.0, -3.194], [-2.555, 3.613, -3.194], [0.0, 6.323, -1.916], [0.0, 2.71, -1.916], [-5.11, 6.323, -1.916], [-5.11, 2.71, -1.916], [-2.555, 6.323, -1.916], [-2.555, 2.71, -1.916], [-6.387, 1.807, -1.916], [-6.387, 5.42, -1.916], [-3.832, 1.807, -1.916], [-3.832, 5.42, -1.916], [-1.278, 1.807, -1.916], [-1.278, 5.42, -1.916], [-6.387, 0.903, -0.639], [-6.387, 4.517, -0.639], [-3.832, 0.903, -0.639], [-3.832, 4.517, -0.639], [-1.278, 0.903, -0.639], [-1.278, 4.517, -0.639], [-5.11, 3.613, -0.639], [-5.11, 7.227, -0.639], [-2.555, 3.613, -0.639], [-2.555, 7.227, -0.639], [0.0, 3.613, -0.639], [0.0, 7.227, -0.639], [-5.11, 2.71, 0.639], [-5.11, 6.323, 0.639], [-2.555, 2.71, 0.639], [-2.555, 6.323, 0.639], [-7.665, 2.71, 0.639], [-7.665, 6.323, 0.639], [-3.832, 5.42, 0.639], [-3.832, 1.807, 0.639], [-1.278, 5.42, 0.639], [-1.278, 1.807, 0.639], [-6.387, 5.42, 0.639], [-6.387, 1.807, 0.639], [-3.832, 4.517, 1.916], [-3.832, 0.903, 1.916], [-1.278, 4.517, 1.916], [-1.278, 0.903, 1.916], [-6.387, 4.517, 1.916], [-6.387, 0.903, 1.916], [-2.555, 0.0, 1.916], [-2.555, 3.613, 1.916], [0.0, 0.0, 1.916], [0.0, 3.613, 1.916], [-5.11, 0.0, 1.916], [-5.11, 3.613, 1.916], [-2.555, 6.323, 3.194], [-2.555, 2.71, 3.194], [0.0, 6.323, 3.194], [0.0, 2.71, 3.194], [-5.11, 6.323, 3.194], [-5.11, 2.71, 3.194], [-1.278, 1.807, 3.194], [-1.278, 5.42, 3.194], [-6.387, 1.807, 3.194], [-6.387, 5.42, 3.194], [-3.832, 1.807, 3.194], [-3.832, 5.42, 3.194], [-1.276, 0.903, 4.465], [-3.832, 0.904, 4.472], [-3.831, 4.517, 4.47], [-1.277, 4.515, 4.465], [0.003, 0.002, 4.467], [-6.386, 0.906, 4.471], [-2.555, 0.001, 4.469], [-5.109, 3.615, 4.468], [-5.11, -0.0, 4.474], [-7.663, 3.612, 4.47], [-2.555, 3.611, 4.47], [-6.387, 4.516, 4.468], [-1.276, 1.803, 5.744], [0.003, 2.71, 5.749], [-5.107, 6.324, 5.753], [-1.277, 5.418, 5.738], [-2.554, 2.71, 5.75], [-3.832, 1.807, 5.752], [-7.664, 6.323, 5.745], [-5.109, 2.713, 5.752], [-3.832, 5.419, 5.75], [-6.386, 1.805, 5.753], [-2.556, 6.323, 5.748], [-6.384, 5.422, 5.746], [0.005, 3.614, 7.023], [-5.109, 3.624, 7.012], [-1.277, 0.898, 7.004], [-1.275, 4.519, 7.008], [-2.556, 3.615, 7.024], [-7.663, 0.006, 7.012], [-3.833, 4.521, 7.026], [-2.556, 0.005, 7.02], [-6.384, 4.524, 7.02], [-5.108, 0.0, 7.039], [-6.387, 0.902, 7.031], [-3.83, 0.903, 7.029], [-1.277, 5.436, 8.276], [-6.394, 1.807, 8.32], [-0.002, 2.688, 8.316], [-3.82, 1.804, 8.322], [-5.107, 2.673, 8.325], [-1.277, 1.796, 8.319], [-2.549, 2.689, 8.318], [-3.839, 5.448, 8.338], [-5.108, 6.34, 8.33], [-6.376, 5.446, 8.335], [-2.559, 6.313, 8.328], [-7.657, 6.312, 8.321], [-5.109, 3.749, 9.368], [-7.637, 3.692, 9.48], [-2.581, 3.693, 9.482], [-1.276, 4.511, 9.479], [-0.037, 0.1, 9.458], [-1.275, 0.858, 9.514], [-3.849, 4.455, 9.509], [-6.369, 4.455, 9.507], [-2.517, 0.091, 9.491], [-3.801, 0.9, 9.582], [-6.422, 0.894, 9.581], [-5.109, 0.022, 9.624], [-1.27, 5.078, 11.205], [-3.357, 1.514, 11.308], [-6.884, 1.507, 11.306], [-5.092, 6.327, 11.498], [-6.926, 3.81, 11.575], [-3.29, 3.816, 11.579], [-2.787, 6.629, 12.18], [-7.4, 6.621, 12.226], [-1.279, 1.865, 12.674], [-5.12, 1.834, 12.815], [-5.112, 4.889, 13.329], [-1.289, 4.579, 13.483], [-1.281, 6.961, 14.092], [-3.28, 3.376, 13.977], [-6.954, 3.393, 13.973], [-5.131, 7.023, 14.146], [-7.064, 1.104, 14.652], [-3.177, 1.079, 14.635], [-7.034, 5.546, 15.257], [-3.199, 5.529, 15.291], [-1.297, 2.912, 15.659], [-5.116, 3.022, 15.551], [-1.278, 0.118, 16.406], [-5.136, 0.177, 16.438], [-1.302, 5.049, 16.87], [-5.108, 5.102, 16.86], [-7.053, 1.49, 17.009], [-3.194, 1.436, 17.002], [-7.025, 3.792, 17.434], [-3.217, 3.732, 17.464], [-7.047, 6.64, 18.323], [-3.197, 6.528, 18.215], [-1.297, 1.914, 18.579], [-5.128, 1.934, 18.614], [-1.319, 4.692, 19.237], [-5.097, 4.721, 19.217]]}}], "notes_on_the_results": {"notes": ["the search could add or remove atoms at the chemical potentials given, as if from a reservoir, and the interface energy includes what that gained; had the two crystals been their only source, with pure elements left over, the same cells would give 4.45 J/m², or less if those elements reacted in turn"]}, "run_times": ["structure search with the learned potential PET-MAD, 2 runs (176 to 244 atoms): 1,069 to 1,555 s each on 16 vCPUs (AMD EPYC).", "r²SCAN relaxation in our DFT code (244 atoms): 625 s on 16 vCPUs (Intel Xeon).", "r²SCAN single point in our DFT code (244 atoms): 876 s on 16 vCPUs (AMD EPYC)."]}